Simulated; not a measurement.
{"material": "amorphous In₅₆Ga₂₉Hf₁₅ oxide", "family": "amorphous oxide semiconductors", "design": {"base": "In", "second": "Ga", "second_percent": 29, "third": "Hf", "third_percent": 15, "fourth": null, "fourth_percent": 0}, "nominal_atomic_percent": {"Ga": 11.26, "Hf": 5.83, "In": 21.75, "O": 61.17}, "method": "One cell of this glass, which learned potentials quenched from the melt and DFT then relaxed. One cell's values scatter about the glass's. Springs kept the hot anions from pairing. So fast a quench leaves more disorder than a real glass has, and the composition may really crystallise or unmix. VASP then calculated the cells in r²SCAN+rVV10 at one k-point, without spin. A cell counts as relaxed if no force is over 0.15 eV/Å. A learned potential proposes how the ions follow a strain or a field, and directions in which it slides are pinned. That can leave one cell's modulus a fifth too high. The moduli are Voigt's averages, an upper bound. Neighbours are counted within 1.32 times the cation's usual distance to its three nearest anions, and their means are over the cations. The mean bond length averages each kind of bond's median. The formation energy is from the elements' crystals and molecules, whose runs had their own cutoff and k-meshes, with no correction. The electrons' responses are plain r²SCAN's. ε∞ is from our DFT code, by perturbation theory on a 3×3×3 mesh, with the cells as VASP had relaxed them. The ions' part of κ is VASP's, with Born charges from a finite field at one k-point. The spectrum is VASP's, of independent electrons on a 3×3×3 mesh, with the empty bands raised by HSE06's shift. Tauc's line is fitted where α is 30,000 to 200,000 per cm, and no gap is given where it ends well below the cells' lowest transitions. The index is at 633 nm, from our DFT code's ε∞, with that spectrum's dispersion.", "check_against_measurements": {"summary": "Against measurements on dense films and bulk glasses of oxides and oxynitrides, this method's mean error, and its root-mean-square error in a change, were: density 1% low and 5% (45 cases); Young's modulus 18% low and 21% (29 cases); index 1% high and 3% (34 cases); dielectric constant κ 3% low and 37% (76 cases); Tauc gap 13% low and 23% (31 cases, and 1 with no value). Over amorphous materials of all sorts, they were 1% high and 2% for 50 bond lengths, and 1% high and 13% for 53 coordination numbers. No formation energy or thermal conductivity was compared. Those cases had ε∞ from VASP's finite field at one k-point, so the index and κ with our DFT code's ε∞ haven't been compared with measurements.", "properties": {"density": {"bar": "met", "least_change_taken_as_resolved": "12%"}, "Young's modulus": {"bar": "missed, with an error in a change of 21% (23% among films), against a bar of 11% and 64% for predicting no change", "least_change_taken_as_resolved": "26%"}, "refractive index": {"bar": "missed, with an error in a change of 4.1% among films, against a bar of 3.5% and 19% for predicting no change", "least_change_taken_as_resolved": "7%"}, "dielectric constant κ": {"bar": "missed, with an error in a change of 37% (45% among films), against a bar of 15% and 90% for predicting no change", "least_change_taken_as_resolved": "57%"}, "mean bond length": {"bar": "missed, with an error in a change of 2.7% among films, against a bar of 2% and 22% for predicting no change", "least_change_taken_as_resolved": "4%"}, "mean coordination number": {"bar": "missed, with an error in a change of 13% (15% among films), against a bar of 10% and 69% for predicting no change", "least_change_taken_as_resolved": "17%"}}}, "atoms_in_the_cell": {"Ga": 11, "Hf": 6, "In": 21, "O": 60}, "density_g_per_cm3": 7.074, "youngs_modulus_gpa": 124.036, "mean_coordination": 5.658, "mean_bond_length_angstrom": 2.092, "formation_energy_ev_per_atom": -2.213, "static_dielectric_constant": 15.914, "refractive_index": 2.099, "bulk_modulus_gpa": 125.058, "shear_modulus_gpa": 46.466, "electronic_dielectric_constant": 4.235, "hse06_gap_between_levels_at_gamma_ev": 2.928, "failures": [], "structure_from_the_learned_potential": {"cubic_cell_side_angstrom": 10.716, "positions_angstrom": {"Ga": [[5.206, 6.046, 9.867], [9.47, 2.079, 5.703], [8.165, 0.474, 3.786], [3.026, 0.621, 9.175], [6.115, 6.289, 2.155], [0.112, 9.891, 3.96], [5.996, 9.607, 5.623], [4.413, 3.487, 8.792], [0.612, 7.864, 1.344], [0.478, 2.714, 10.074], [4.249, 1.32, 6.412]], "Hf": [[4.758, 0.264, 3.042], [0.957, 4.887, 2.504], [9.79, 5.832, 7.964], [1.946, 2.047, 3.986], [4.055, 3.24, 1.384], [3.366, 7.959, 3.654]], "In": [[6.897, 3.72, 7.171], [8.06, 9.69, 1.22], [1.142, 0.235, 6.811], [4.385, 8.648, 0.472], [0.817, 6.782, 5.063], [6.12, 9.35, 8.538], [1.556, 3.757, 7.01], [7.876, 3.802, 10.659], [8.923, 9.169, 6.621], [8.677, 7.509, 3.615], [9.81, 2.314, 2.041], [6.44, 6.447, 5.743], [3.446, 8.253, 7.387], [8.497, 1.036, 8.744], [2.128, 5.701, 9.726], [1.775, 0.007, 1.303], [3.996, 4.742, 4.373], [0.29, 8.818, 9.204], [5.924, 0.972, 0.063], [7.107, 3.837, 3.521], [8.114, 7.053, 10.475]], "O": [[1.151, 8.582, 2.968], [5.88, 10.055, 1.455], [5.227, 2.453, 7.429], [6.562, 5.529, 0.449], [2.119, 9.698, 8.228], [8.603, 2.525, 7.254], [10.313, 6.239, 3.262], [0.512, 4.076, 8.841], [7.546, 7.658, 1.741], [0.229, 5.305, 6.36], [3.059, 1.435, 2.207], [3.9, 4.774, 10.711], [6.463, 0.254, 4.343], [1.572, 0.066, 4.811], [8.938, 5.317, 9.723], [3.41, 9.601, 2.159], [0.325, 3.282, 3.615], [10.261, 8.401, 5.233], [4.482, 10.267, 9.756], [8.41, 2.395, 4.252], [4.655, 6.655, 4.646], [7.423, 8.32, 5.269], [5.558, 1.988, 1.909], [9.096, 7.769, 8.273], [5.784, 4.784, 8.649], [5.974, 4.249, 5.336], [0.416, 0.743, 2.672], [7.502, 10.332, 9.961], [10.154, 10.423, 8.013], [4.072, 2.175, 10.137], [1.614, 8.982, 0.178], [2.448, 7.992, 5.614], [4.517, 7.209, 1.974], [8.443, 3.89, 1.893], [1.497, 1.1, 10.152], [2.72, 1.528, 7.562], [0.814, 6.888, 8.588], [9.757, 8.377, 0.324], [7.325, 10.359, 7.187], [7.238, 5.981, 3.686], [3.961, 1.401, 4.609], [3.704, 7.239, 9.463], [5.277, 4.496, 2.601], [8.217, 0.932, 1.961], [2.743, 3.794, 2.764], [4.68, 10.281, 6.871], [1.185, 6.182, 0.872], [2.25, 6.076, 3.674], [9.449, 0.232, 5.21], [2.684, 3.488, 5.319], [6.186, 7.778, 9.945], [6.906, 2.363, 9.583], [0.69, 3.468, 1.006], [5.499, 7.888, 7.082], [8.057, 5.529, 6.854], [3.068, 4.575, 8.156], [9.108, 9.506, 3.096], [4.671, 9.302, 4.309], [9.485, 2.112, 10.333], [0.518, 2.158, 6.106]]}}, "structure_relaxed_by_dft": {"cubic_cell_side_angstrom": 10.694, "positions_angstrom": {"Ga": [[5.2, 6.042, 9.837], [9.475, 2.092, 5.675], [8.145, 0.47, 3.781], [3.023, 0.622, 9.15], [6.092, 6.277, 2.153], [0.108, 9.865, 3.963], [5.974, 9.577, 5.616], [4.401, 3.495, 8.771], [0.601, 7.829, 1.366], [0.483, 2.701, 10.045], [4.237, 1.327, 6.388]], "Hf": [[4.752, 0.262, 3.029], [0.956, 4.876, 2.492], [9.77, 5.807, 7.957], [1.934, 2.042, 3.99], [4.031, 3.234, 1.378], [3.338, 7.948, 3.645]], "In": [[6.893, 3.693, 7.156], [8.027, 9.669, 1.222], [1.16, 0.21, 6.786], [4.343, 8.626, 0.46], [0.806, 6.747, 5.069], [6.112, 9.337, 8.521], [1.557, 3.732, 6.996], [7.859, 3.799, 10.639], [8.907, 9.149, 6.62], [8.648, 7.488, 3.605], [9.788, 2.302, 2.023], [6.421, 6.426, 5.749], [3.429, 8.215, 7.38], [8.488, 1.036, 8.721], [2.119, 5.693, 9.695], [1.765, 0.008, 1.3], [3.991, 4.73, 4.376], [0.299, 8.812, 9.204], [5.914, 0.979, 0.058], [7.082, 3.82, 3.504], [8.1, 7.049, 10.436]], "O": [[1.171, 8.556, 2.981], [5.862, 10.031, 1.458], [5.223, 2.447, 7.419], [6.551, 5.509, 0.441], [2.124, 9.673, 8.219], [8.633, 2.544, 7.249], [10.299, 6.256, 3.217], [0.502, 4.07, 8.811], [7.516, 7.641, 1.733], [0.203, 5.257, 6.342], [3.056, 1.431, 2.185], [3.885, 4.756, 10.673], [6.438, 0.262, 4.342], [1.602, 0.045, 4.788], [8.958, 5.301, 9.731], [3.395, 9.587, 2.155], [0.305, 3.277, 3.603], [10.242, 8.375, 5.236], [4.478, 10.249, 9.737], [8.375, 2.39, 4.25], [4.64, 6.649, 4.648], [7.411, 8.303, 5.264], [5.556, 1.998, 1.904], [9.063, 7.754, 8.282], [5.776, 4.796, 8.601], [5.965, 4.229, 5.329], [0.411, 0.742, 2.676], [7.491, 10.315, 9.944], [10.145, 10.408, 8.001], [4.052, 2.17, 10.113], [1.629, 8.94, 0.193], [2.428, 7.966, 5.615], [4.48, 7.189, 1.97], [8.441, 3.893, 1.894], [1.476, 1.073, 10.122], [2.705, 1.549, 7.545], [0.814, 6.89, 8.544], [9.739, 8.374, 0.343], [7.32, 10.364, 7.181], [7.222, 5.96, 3.693], [3.952, 1.422, 4.579], [3.685, 7.232, 9.445], [5.255, 4.487, 2.587], [8.191, 0.934, 1.949], [2.732, 3.788, 2.769], [4.661, 10.263, 6.869], [1.184, 6.154, 0.857], [2.241, 6.061, 3.67], [9.439, 0.228, 5.205], [2.68, 3.476, 5.311], [6.168, 7.774, 9.928], [6.89, 2.37, 9.542], [0.736, 3.441, 1.001], [5.485, 7.869, 7.076], [8.037, 5.518, 6.865], [3.066, 4.598, 8.109], [9.09, 9.479, 3.086], [4.644, 9.288, 4.302], [9.459, 2.108, 10.321], [0.56, 2.132, 6.041]]}}, "run_times": ["r²SCAN response to a field in our DFT code, 4 runs (98 to 103 atoms): 29 to 38 s each on one H100."]}